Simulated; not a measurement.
{"formula": "CuMg(SeO4)2", "space_group": "P2_1/c", "property": "magnetic ordering temperature, exchange couplings and magnons", "method": {"name": "r²SCAN+U (U = 3 eV on Cu) fit to collinear orders' energies, with a classical Monte Carlo", "program": "The DFT code and UppASD 6.0.2", "known_error": "Our tests had too few crystals with such spins to give its error."}, "notes": ["These values belong to the calculated collinear order, which may well not be the real one, and another order would have others.", "The couplings are from the energies of collinear orders, with the relaxed crystal held. 17 runs were made, in cells of up to 48 atoms. The k-meshes have 16 to 36 points.", "Without a U, this fit gave KCuF₃ five times its measured temperature, so with spins on Cu its temperatures may be far too high.", "The model leaves out anisotropy, which can hold a collinear order against a small gain.", "The Curie–Weiss temperature is much rougher than an ordering temperature, and can have the wrong sign where couplings compete.", "A coupling's neighbours are the number of such pairs that an atom of its first site has, on average.", "With the same couplings, quantum spins S would have mean-field and Curie–Weiss temperatures (S + 1)/S times as large as these classical ones.", "With a U the couplings and magnons may still be too strong. Classical spins order too low, which can hide that in the temperature.", "The remaining notes are on the crystal's structure and ground state.", "In our tests on ten oxides and oxychlorides of divalent Cu, the gap in r²SCAN with a U missed measured ones by 0.4 eV on average, and was from 1.0 too narrow to 0.4 too wide.", "r²SCAN+U can choose the wrong magnetic order, or give one to a crystal that really has none."], "caution": "Some of these results are doubtful; see the notes after them.", "values": {"neel_temperature_K": null, "mean_field_temperature_K": null, "curie_weiss_temperature_K": -29, "model_keeps_the_order": false, "magnon_bandwidth_meV": null, "mean_spins_with_what_they_induce_μB": {"Cu": 1.0}, "chief_couplings": [{"pair": "Cu–Cu", "distance_Å": 5.01, "neighbours": 2, "spins": "parallel", "J_meV": -0.02}, {"pair": "Cu–Cu", "distance_Å": 5.99, "neighbours": 4, "spins": "opposed", "J_meV": -1.8}, {"pair": "Cu–Cu", "distance_Å": 8.08, "neighbours": 2, "spins": "parallel", "J_meV": -0.06}, {"pair": "Cu–Cu", "distance_Å": 8.86, "neighbours": 2, "spins": "parallel", "J_meV": -0.02}]}, "structure": {"cell": {"a": 5.01, "b": 8.857, "c": 8.077, "beta": 122.76}, "sites": [["Cu", "2a", 0, 0, 0], ["Mg", "2d", 0.5, 0, 0.5], ["Se", "4e", 0.1886, 0.1833, 0.7274], ["O", "4e", 0.1497, 0.6346, 0.9667], ["O", "4e", 0.1798, 0.1276, 0.2447], ["O", "4e", 0.2486, 0.1216, 0.937], ["O", "4e", 0.4874, 0.1281, 0.714]], "relaxed_in": "r²SCAN+U (U = 3 eV on Cu)", "starting_structure": "a guess, made by putting other elements into another crystal's structure, and relaxing or resizing it with learned potentials"}, "ground_state": {"method": "r²SCAN+U", "program": "dft", "energy_above_hull_meV_per_atom": 0, "magnetic_order": "antiferromagnetic"}, "notes_on_the_results": {"notes": ["They are fitted to E = −Σ J e·e over pairs of unit vectors, so a positive J favours parallel spins. There are 6 couplings, out to 8.9 Å, which take in those of longer bonds. Of the couplings, 2 are too small to tell from none, and taken as none. The fit misses the energies by 0.01 meV per spin, where those energies span 7.2 meV per spin.", "All of one atom's couplings add up to: Cu +7.00 meV. In such a sum each counts as positive where it favours this order. In the model, parallel spins lie 7.2 meV per spin above this order, with the structure held.", "Cooled in UppASD, the model ends in another collinear order, 0.04 meV per spin below this order. That gain is 1.2% of the cooled state's energy. In that state the Cu–Cu pairs at 5.01 Å that are parallel in this order have a mean cosine of −1.00.", "In a classical Monte Carlo (UppASD) the cooled state orders at 14 K, against 27 K in mean field. Since that state isn't the collinear order that was calculated, neither of its temperatures is given as a value. In one direction its order has next to no stiffness, since its layers or chains are hardly coupled or since couplings cancel, and a lone layer or chain of such spins never quite orders. So the Monte Carlo's figure is only an estimate: the temperature at which the order spreads across the finite sample that was simulated, or across one of its layers. Whether and where the real crystal orders would depend on its anisotropy and on quantum fluctuations, which are left out."]}, "run_times": {"this_property": ["r²SCAN+U single point, 17 runs (spin-polarised): from 10 s (24 atoms, 36 k-points) to 29 s (48 atoms, 16 k-points) on 16 vCPUs (AMD EPYC), summing to 6.4 min.", "UppASD, classical Heisenberg Monte Carlo temperature scan with the model's ground state (2 spins and 10 couplings per cell, supercells of some thousands of spins): 32 s on 16 vCPUs (AMD EPYC).", "Together these used 1.8 vCPU-hours."]}}